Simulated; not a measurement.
{"formula": "Zn2InAsO6", "space_group": "C2/c", "property": "spin–orbit splittings at the band edges", "method": {"name": "r²SCAN with spin–orbit coupling", "program": "dft", "known_error": "In our tests on 11 semiconductors with no atom heavier than tellurium, r²SCAN's split-off energies were typically 5% under the measured ones (in Carrier and Wei, arXiv:cond-mat/0403409), while its gaps are usually too narrow, and its spin splittings have had only one test against measurement (Sakano et al., arXiv:1205.3005)."}, "notes": ["The bands, and so the gap, were made self-consistent with spin–orbit coupling, with no atom moved.", "The crystal has an inversion, which with time reversal keeps every level twofold, so no band's spins are split.", "Coordinates of k are in the reciprocal axes of the conventional cell.", "The remaining notes are on the crystal's structure and ground state.", "The gap of an oxide of Zn, Cd, In or tetravalent Sn in r²SCAN is often half the real one."], "structure": {"cell": {"a": 9.449, "b": 9.029, "c": 5.34, "beta": 97.03}, "sites": [["Zn", "8f", 0.1768, 0.0937, 0.2956], ["In", "4e", 0, 0.4096, 0.25], ["As", "4e", 0, 0.7735, 0.25], ["O", "8f", 0.1026, 0.2453, 0.0578], ["O", "8f", 0.1126, 0.3956, 0.6337], ["O", "8f", 0.1236, 0.0983, 0.6407]], "relaxed_in": "r²SCAN", "starting_structure": "a calculated one from the Alexandria database"}, "values": {"r²SCAN_gap_without_the_coupling_eV": 2.04, "r²SCAN_gap_with_the_coupling_eV": 2.04, "valence_top_at": "zone-boundary point k = (1, 0, 0)", "conduction_bottom_at": "Γ", "valence_spin_splitting_meV": 0, "valence_spin_splitting_coefficient_α_eV_Å": 0, "conduction_spin_splitting_meV": 0, "conduction_spin_splitting_coefficient_α_eV_Å": 0}, "ground_state": {"method": "r²SCAN", "program": "dft", "energy_above_hull_meV_per_atom": 50, "magnetic_order": "none"}, "notes_on_the_results": {"notes": ["Without the coupling, neither edge is a threefold level that lies clear of the other bands, so no split-off energy is given."]}, "run_times": {"this_property": ["r²SCAN+SOC single point with band energies (20 atoms, 48 k-points, with a search for the band edges over many further k-points): 14 s on 16 vCPUs (AMD EPYC)."]}}